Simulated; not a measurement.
{"formula": "Sr6Se5S", "space_group": "C2/m", "property": "Seebeck coefficient against doping and temperature", "of": {"carriers": "holes"}, "method": {"name": "Boltzmann equation at a constant relaxation time, on r²SCAN's bands with spin–orbit coupling and without rVV10", "program": "The DFT code and BoltzTraP2 26.3.1", "known_error": "In our only tests with gaps over 1 eV in r²SCAN, on three oxides and TiCoSb, whose gaps reach 2.2 eV, it fell short of all 14 measured coefficients, typically by a third."}, "notes": ["BoltzTraP2 interpolated the bands from 408 k-points that symmetry leaves distinct, and misses further points near the edges by about 2 meV.", "Each mass is that of one parabolic band with as many holes and the same conductivity or Seebeck coefficient.", "The values without an axis are for grains of all orientations side by side. In so low a symmetry the axes are the conductivity's principal ones, which are found anew at each doping and temperature.", "While one sign of carrier conducts, the coefficient depends on how the relaxation time changes with energy, and not on its length. The second set of values has scattering in proportion to the density of states, which in doped crystals missed measurements by more, nearly always falling short, and sometimes had the wrong sign.", "The highest power factor is sought among the dopings of 10¹⁷ to 10²¹ per cm³ that give the coefficient the carriers' own sign, and leave the Fermi level within 0.5 eV of the gap.", "Doping only moves the Fermi level in the static crystal's bands, which is crude at 10²¹ per cm³. Phonon drag and polarons are left out, and whether the crystal can be so doped or so heated isn't calculated.", "The remaining notes are on the crystal's structure and ground state.", "The gap in r²SCAN+rVV10 is typically 20 to 30% too narrow, by our tests."], "values": {"net_doping_per_cm3": [1e+18, 1e+19, 1e+20, 1e+21], "seebeck_coefficient_microvolt_per_K": {"300 K": [511, 315, 138, 42], "600 K": [608, 410, 221, 84], "900 K": [669, 472, 278, 119]}, "seebeck_coefficient_with_scattering_by_density_of_states_microvolt_per_K": {"300 K": [453, 260, 93, 9], "600 K": [544, 347, 160, 25], "900 K": [598, 400, 207, 47]}, "seebeck_coefficient_by_axis_microvolt_per_K": {"best conducting": {"300 K": [511, 315, 138, 43], "600 K": [608, 410, 221, 84], "900 K": [669, 471, 278, 117]}, "second": {"300 K": [512, 316, 138, 41], "600 K": [608, 410, 221, 84], "900 K": [669, 472, 278, 119]}, "third": {"300 K": [511, 315, 138, 42], "600 K": [608, 410, 221, 84], "900 K": [670, 472, 279, 120]}}, "conductivity_over_relaxation_time_1e18_per_ohm_m_s": {"300 K": [0.036, 0.36, 3.4, 25], "600 K": [0.032, 0.32, 3.1, 24], "900 K": [0.028, 0.28, 2.7, 22]}, "conductivity_over_relaxation_time_by_axis_1e18_per_ohm_m_s": {"best conducting": {"300 K": [0.036, 0.36, 3.4, 26], "600 K": [0.032, 0.32, 3.1, 24], "900 K": [0.028, 0.28, 2.7, 22]}, "second": {"300 K": [0.036, 0.36, 3.4, 25], "600 K": [0.032, 0.32, 3.1, 24], "900 K": [0.028, 0.28, 2.7, 22]}, "third": {"300 K": [0.036, 0.35, 3.4, 25], "600 K": [0.032, 0.32, 3.1, 24], "900 K": [0.028, 0.28, 2.7, 22]}}, "fermi_level_below_the_valence_band_top_eV": {"300 K": [-0.09, -0.03, 0.06, 0.26], "600 K": [-0.23, -0.11, 0.02, 0.24], "900 K": [-0.41, -0.23, -0.04, 0.21]}, "conductivity_mass_in_electron_masses": {"300 K": [0.79, 0.79, 0.83, 1.1], "600 K": [0.88, 0.88, 0.91, 1.2], "900 K": [1.0, 1.0, 1.0, 1.3]}, "seebeck_mass_in_electron_masses": {"300 K": [1.1, 1.1, 1.2, 1.4], "600 K": [1.2, 1.2, 1.2, 1.5], "900 K": [1.3, 1.3, 1.3, 1.5]}, "highest_power_factor_over_relaxation_time_1e10_W_per_m_K2_s": {"300 K": 6.5, "600 K": 18, "900 K": 32}, "doping_at_that_power_factor_per_cm3": {"300 K": 1e+20, "600 K": 4e+20, "900 K": 7e+20}, "seebeck_coefficient_at_that_power_factor_microvolt_per_K": {"300 K": 138, "600 K": 131, "900 K": 140}, "gap_of_these_bands_eV": 2.55}, "structure": {"cell": {"a": 7.6, "b": 13.162, "c": 7.598, "beta": 109.48}, "sites": [["Sr", "4i", 0.2546, 0, 0.7468], ["Sr", "8j", 0.2464, 0.3361, 0.7473], ["Se", "2a", 0, 0, 0], ["Se", "4g", 0, 0.3324, 0], ["Se", "4h", 0, 0.1666, 0.5], ["S", "2d", 0, 0.5, 0.5]], "relaxed_in": "r²SCAN+rVV10", "starting_structure": "a calculated one from the Alexandria database"}, "ground_state": {"method": "r²SCAN+rVV10", "program": "dft", "energy_above_hull_meV_per_atom": 4, "magnetic_order": "none"}, "notes_on_the_results": {"notes": ["The bands have a gap of 2.55 eV, against a gap of 2.66 eV without spin–orbit coupling.", "Within 0.3 eV of their top, the valence bands have maxima at Γ (one valley, shared by 2 bands)."]}, "run_times": {"this_property": ["r²SCAN single point, 2 runs (12 atoms): 12 s (3×3×3 k-mesh) and 25 s (5×5×5 k-mesh) on 4 vCPUs (AMD EPYC).", "r²SCAN single point with band energies (12 atoms, 3×3×3 k-mesh, bands at 77 k-points): 13 s on 16 vCPUs (AMD EPYC).", "r²SCAN single point with band energies, 2 runs (12 atoms, 3×3×3 k-mesh): 18 s (bands at 17 k-points) and 20 s (bands at 27 k-points) on 4 vCPUs (AMD EPYC).", "r²SCAN+SOC single point with band energies, 3 runs (12 atoms, 3×3×3 k-mesh): from 26 s (bands at 39 k-points) to 2.2 min (bands at 204 k-points) on 16 vCPUs (Intel Xeon), summing to 4.9 min.", "BoltzTraP2, band interpolation and Boltzmann transport (12 atoms, 14 bands, 408 irreducible k-points): 5 s on 4 vCPUs (AMD EPYC).", "BoltzTraP2, band interpolation and search for valleys (12 atoms, 14 bands, 408 irreducible k-points): 3 s on 4 vCPUs (AMD EPYC).", "Together these used 88 vCPU-minutes."]}}